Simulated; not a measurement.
{"series": "Fe adatoms at an A step (with a square microfacet) of metals' close-packed faces", "what_changes": "the substrate's metal", "about": "These values are gathered from the members' own records, and the series may have further members that aren't given here. A pair of members is compared in the methods that have both. The methods disagree on it if two put it in opposite orders, each by more than any stated margin, and it's otherwise too close to tell if one is within that margin. Signs are counted likewise. A percentage is null where the mean size is within the margin. Agreement between methods doesn't show that they're right.", "quantities": [{"quantity": "barrier for hopping along the step's foot, in eV", "methods_and_checks": ["Plane-wave PAW in the DFT code. Sites and paths were searched on a learned potential that was corrected to each member's first method, and were converged in every semilocal one, while any hybrid's values are single points. The steps lie only four to six rows apart, and wider terraces weren't tried. That, the slab's thinness and its k-mesh can each move a small value by a large part of itself. A barrier for hopping is the highest saddle on the lowest route that was found from the adatom's lowest site to a copy of it, less that site's energy. Against 5 measured barriers along steps, r²SCAN+rVV10's median error is 35% (0.27 eV), and against 10 measured Ehrlich–Schwoebel barriers it is 0.15 eV (120% of their mean size), with 0.68 eV the worst. PBEsol's are 39% and 136%, and RPBE's 30% and 98%. Always guessing the median measured value would err by 18% and 0.05 eV (44%), so both miss our marks. It was noticed afterwards that one measured descent probably counts from a trap at the step's brink. Counted so, r²SCAN+rVV10's median error falls to 0.10 eV (85%), which still misses. Real steps have kinks, at which descent can be easier."], "members": [{"member": "Mg(0001)", "note": "Its own record lists a doubt, and the adatom is only metastable on the surface."}, {"member": "Ti(0001)", "note": "Its own record lists a doubt, and the adatom is only metastable on the surface."}, {"member": "Co(0001)"}, {"member": "fcc Co(111)"}, {"member": "Ni(111)"}, {"member": "Cu(111)"}, {"member": "Zr(0001)", "note": "Its own record lists a doubt, and the adatom is only metastable on the surface."}, {"member": "Ru(0001)", "note": "Its own record lists a doubt."}, {"member": "Rh(111)", "note": "Its own record lists a doubt."}, {"member": "Pd(111)", "note": "Its own record lists a doubt, and the adatom is only metastable on the surface."}, {"member": "Ag(111)"}, {"member": "Hf(0001)", "note": "Its own record lists a doubt."}, {"member": "Re(0001)"}, {"member": "Os(0001)"}, {"member": "Ir(111)"}, {"member": "Pt(111)", "note": "Its own record lists a doubt."}, {"member": "Au(111)", "note": "Its own record lists a doubt, and the adatom is only metastable on the surface."}], "agreement": {"margin": 0.02}}, {"quantity": "Ehrlich–Schwoebel barrier, by a hop, in eV"}, {"quantity": "Ehrlich–Schwoebel barrier, by exchange, in eV"}, {"quantity": "energy at the step's foot, from the terrace, in eV", "methods_and_checks": ["Plane-wave PAW in the DFT code. Sites and paths were searched on a learned potential that was corrected to each member's first method, and were converged in every semilocal one, while any hybrid's values are single points. The steps lie only four to six rows apart, and wider terraces weren't tried. That, the slab's thinness and its k-mesh can each move a small value by a large part of itself. It is negative where the step's foot binds the adatom more strongly than the terrace does. It wasn't checked against measurements."], "members": [{"member": "Mg(0001)", "note": "Its own record lists a doubt, and the adatom is only metastable on the surface."}, {"member": "Ti(0001)", "note": "Its own record lists a doubt, and the adatom is only metastable on the surface."}, {"member": "Co(0001)"}, {"member": "fcc Co(111)"}, {"member": "Ni(111)"}, {"member": "Cu(111)"}, {"member": "Zn(0001)", "note": "Its own record lists a doubt, and the adatom is only metastable on the surface."}, {"member": "Zr(0001)", "note": "Its own record lists a doubt, and the adatom is only metastable on the surface."}, {"member": "Ru(0001)", "note": "Its own record lists a doubt."}, {"member": "Rh(111)", "note": "Its own record lists a doubt."}, {"member": "Pd(111)", "note": "Its own record lists a doubt, and the adatom is only metastable on the surface."}, {"member": "Ag(111)"}, {"member": "Hf(0001)", "note": "Its own record lists a doubt."}, {"member": "Re(0001)"}, {"member": "Os(0001)"}, {"member": "Ir(111)"}, {"member": "Pt(111)", "note": "Its own record lists a doubt."}, {"member": "Au(111)", "note": "Its own record lists a doubt, and the adatom is only metastable on the surface."}], "agreement": {"margin": 0.02}}, {"quantity": "adsorption energy at the step's foot, in eV", "methods_and_checks": ["Plane-wave PAW in the DFT code. Sites and paths were searched on a learned potential that was corrected to each member's first method, and were converged in every semilocal one, while any hybrid's values are single points. The steps lie only four to six rows apart, and wider terraces weren't tried. That, the slab's thinness and its k-mesh can each move a small value by a large part of itself. An adsorption energy is from the clean slab and the free atom, and is negative where the atom binds. Against 26 measured adsorption energies of metal atoms, nearly all on metals, r²SCAN+rVV10's median error is 26% (0.53 eV; always guessing the measured median gives 15%), and it binds too strongly in 21. That misses our mark of 10%."], "members": [{"member": "Mg(0001)", "note": "Its own record lists a doubt, and the adatom is only metastable on the surface."}, {"member": "Ti(0001)", "note": "Its own record lists a doubt, and the adatom is only metastable on the surface."}, {"member": "Co(0001)"}, {"member": "fcc Co(111)"}, {"member": "Ni(111)"}, {"member": "Cu(111)"}, {"member": "Zn(0001)", "note": "Its own record lists a doubt, and the adatom is only metastable on the surface."}, {"member": "Zr(0001)", "note": "Its own record lists a doubt, and the adatom is only metastable on the surface."}, {"member": "Ru(0001)", "note": "Its own record lists a doubt."}, {"member": "Rh(111)", "note": "Its own record lists a doubt."}, {"member": "Pd(111)", "note": "Its own record lists a doubt, and the adatom is only metastable on the surface."}, {"member": "Ag(111)"}, {"member": "Hf(0001)", "note": "Its own record lists a doubt."}, {"member": "Re(0001)"}, {"member": "Os(0001)"}, {"member": "Ir(111)"}, {"member": "Pt(111)", "note": "Its own record lists a doubt."}, {"member": "Au(111)", "note": "Its own record lists a doubt, and the adatom is only metastable on the surface."}], "agreement": {"margin": 0.02, "all methods": {"on_each_member's_sign": {"agree": 18, "disagree": 0}, "on_each_pair's_order": {"agree": 121, "disagree": 22, "too_close_to_tell": 7}}}}]}